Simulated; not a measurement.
{"formula": "CaAg2F8", "space_group": "I422", "property": "Pockels effect", "method": {"name": "r²SCAN perturbation theory for χ⁽²⁾, the Raman tensors, the Born charges and the vibrations at Γ, in a clamped cell at 0 K and at low optical frequency", "program": "The DFT code, with our own scripts for combining those by Veithen, Gonze and Ghosez's formula", "known_error": "In our tests on ten bulk crystals with gaps over 1.5 eV in r²SCAN, a main entry was typically 16% from the measured one and 0.6 to 1.3 times it, but three or four times off against films of AlN and GaN, and other entries were rougher."}, "notes": ["r is in Voigt's notation, with x, y and z along a, b and c. Symmetry gives the entries that aren't listed, and all change sign in the inverted crystal.", "Each largest value is over all polarisations of the light and directions of the field. The field's sense, which isn't given, is the one that makes r positive, and its parts' signs follow that.", "A field E changes the refractive index n by −n³rE/2.", "The remaining notes are on the crystal's structure and ground state.", "In our tests on oxides and fluorides of Cu or Ag that is beyond divalent, the gap in r²SCAN was typically 45 to 65% narrower than HSE06's, which may itself be too wide."], "caution": "The crystal's structure or ground state is in some doubt; see the notes after the results.", "values": {"largest_r_pm_per_V": 0.81, "largest_n3r_pm_per_V": 3.79, "largest_n3r_over_the_permittivity_along_the_field_pm_per_V": 0.74, "of_the_largest_r": {"light_polarised": "at θ = 45° from z, at any φ", "field": "at θ = 90° from z and at the light's φ plus 90°", "electrons_part_pm_per_V": 0.0, "ions_part_pm_per_V": 0.81, "clamped_permittivity_along_the_field": 5.1, "vibrations_that_give_most": [{"frequency_cm-1": 194, "part_pm_per_V": 0.83, "kinetic_energy": "52% on Ca, 33% on F and 15% on Ag"}, {"frequency_cm-1": 118, "part_pm_per_V": -0.42, "kinetic_energy": "75% on Ag and 24% on F"}, {"frequency_cm-1": 285, "part_pm_per_V": 0.41, "kinetic_energy": "74% on F and 21% on Ca"}]}, "r_pm_per_V": {"r41": -0.81}, "electrons_parts_pm_per_V": {"r41": 0.0}, "ions_parts_pm_per_V": {"r41": -0.81}, "refractive_indices_for_light_polarised": {"across c": 1.628, "along c": 1.711}}, "structure": {"cell": {"a": 5.5, "c": 10.569}, "sites": [["Ag", "4d", 0, 0.5, 0.25], ["Ca", "2a", 0, 0, 0], ["F", "16k", 0.1873, 0.3293, 0.6243]], "relaxed_in": "r²SCAN", "starting_structure": "a calculated one from the Open Quantum Materials Database"}, "ground_state": {"method": "r²SCAN", "program": "dft", "energy_above_hull_meV_per_atom": 6, "magnetic_order": "none"}, "notes_on_the_results": {"notes": ["The electrons' response keeps r²SCAN's own gap, which is about 1.8 eV on its k-mesh, though a mesh can miss the band edges. The cell is clamped, as above its acoustic resonances, so the part that a piezoelectric strain adds is left out.", "The product n³r is largest for about the same light and field as r.", "The ratio of n³r to the clamped permittivity along the field is largest for about the same light and field as r.", "The remaining notes are on the crystal's structure and ground state.", "The crystal lies 6 meV per atom above another structure of this formula, one built by analogy with a form of HgAu₂F₈, in space group P4/mcc."]}, "run_times": {"this_property": ["r²SCAN DFPT Raman tensors and χ⁽²⁾ with their ground state (11 atoms, 4×4×4 k-mesh, further k-points of its own for the field's response): 61 s on 16 vCPUs (Intel Xeon).", "r²SCAN DFPT Γ-point phonons, permittivity and Born charges with their ground state (11 atoms, 5×5×5 k-mesh, further k-points of its own for the field's response): 24 s on 16 vCPUs (AMD EPYC).", "Together these used 23 vCPU-minutes."]}}